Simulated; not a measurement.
{"formula": "LiTl2YCl6", "space_group": "P2_1/c", "property": "Bader charges", "method": {"name": "r²SCAN+rVV10, with Bader's analysis of the density", "program": "our DFT code", "known_error": "In our tests on over 100 crystals, our DFT code's and VASP's mean charges of an element differed by 0.01 e in the median, and by about 0.3 e at most, in perchlorates, where our DFT code's match a calculation with all the electrons."}, "notes": ["A Bader charge is not an oxidation state: in a salt it's usually smaller, and in an alloy it also counts how the atoms share the space.", "Our own script averages the atoms' charges, and gives any maximum of the density on a bond between two like atoms of a non-metal or metalloid to those atoms.", "The values leave out spin–orbit coupling.", "The remaining notes are on the crystal's structure and ground state.", "The gap of a halide in r²SCAN+rVV10 is typically 25 to 35% too narrow, by our tests.", "With spin–orbit coupling a gap in r²SCAN+rVV10 is usually too narrow, so it needn't be nearer the real one than the gap without."], "values": {"mean_charges_e": {"Li": 0.92, "Tl": 0.78, "Y": 2.17, "Cl": -0.77}, "mean_basin_volumes_Å3": {"Li": 3.6, "Tl": 30.8, "Y": 13.6, "Cl": 30.4}}, "structure": {"cell": {"a": 7.115, "b": 7.208, "c": 12.407, "beta": 124.75}, "sites": [["Li", "2a", 0, 0, 0], ["Tl", "4e", 0.2385, 0.0454, 0.7485], ["Y", "2d", 0.5, 0, 0.5], ["Cl", "4e", 0.1733, 0.2125, 0.4691], ["Cl", "4e", 0.2583, 0.7053, 0.47], ["Cl", "4e", 0.3071, 0.0055, 0.2462]], "relaxed_in": "r²SCAN+rVV10", "starting_structure": "a calculated one from the Alexandria database"}, "ground_state": {"method": "r²SCAN+rVV10", "program": "our DFT code", "energy_above_hull_meV_per_atom": 15, "magnetic_order": "none"}, "run_times": {"this_property": ["Our DFT code, r²SCAN+rVV10 single point with Bader charges (20 atoms, 72 k-points): 12 s on 16 vCPUs (AMD EPYC)."]}}